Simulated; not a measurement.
{"formula": "TiNb3S6", "space_group": "P6_322", "property": "magnetic moments under pressure", "method": {"name": "r²SCAN, from cells of slightly less and more volume with the shape and atoms relaxed, at 0 K", "program": "dft", "known_error": "In our tests of r²SCAN on three strongly magnetic metals, the net moment's fall with pressure was within 12% of the measured one in two of them, but three times too small in YFe₂, and in 29 crystals whose d ln m/d ln V was 1 or more, another meta-GGA found no magnetic order in half, and typically differed by a factor of two in the rest."}, "notes": ["The remaining notes are on the crystal's structure and ground state.", "r²SCAN can give a metal moments that are too large, or that the real one lacks, and can choose the wrong order."], "caution": "Some of these results are doubtful; see the notes after them.", "values": {"log_moment_slope_with_log_volume": 0.7, "hydrostatic_bulk_modulus_GPa": 95.5}, "structure": {"cell": {"a": 5.794, "c": 12.528}, "sites": [["Ti", "2c", "1/3", "2/3", 0.25], ["Nb", "2a", 0, 0, 0], ["Nb", "4f", "1/3", "2/3", 0.5021], ["S", "12i", 0.0024, 0.334, 0.1255]], "relaxed_in": "r²SCAN", "starting_structure": "a calculated one from the Materials Project"}, "ground_state": {"method": "r²SCAN", "program": "dft", "energy_above_hull_meV_per_atom": 0, "magnetic_order": "ferromagnetic", "kind_of_order_is_decided_in_this_method": false}, "notes_on_the_results": {"notes": ["With 2% less and more volume (steps of 0.02 in ln V), and the shape and atoms relaxed, in the same magnetic order, the pressure changes by +1.99 and −1.83 GPa, which is a bulk modulus of 95.5 GPa. Each 1% of volume changes a by 0.28% and c by 0.43%.", "The integral of the spin density's size, which is 0.12 μB per atom, changes by −1.30% when squeezed and by +1.50% when stretched, so d ln m/d ln V is 0.70. The net moment doesn't change.", "Its elastic constants didn't settle whether the structure is mechanically stable, and these results are for it with its symmetry kept.", "The remaining notes are on the crystal's structure and ground state.", "The magnetic order is undecided, since the lowest states are too close to rank with confidence.", "The ground state's bands, in r²SCAN, touch or overlap only slightly, and that functional can close a real gap."]}, "run_times": {"this_property": ["r²SCAN relaxation in a fixed cell, 6 runs (20 atoms, 240 k-points, spin-polarised): from 61 s (1 step) to 2.2 min (4 steps) on 16 vCPUs (AMD EPYC), summing to 9.2 min."]}}